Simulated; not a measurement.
{"formula": "Mg3Se2S", "space_group": "Cc", "property": "lattice thermal conductivity", "of": {"temperature_K": 600}, "method": {"name": "the phonons' Boltzmann equation with three-phonon, four-phonon and isotope scattering, and wave-like tunnelling between branches, on forces from r²SCAN+rVV10", "program": "The DFT code, phono3py 4.13 and FourPhonon 1.3, with our own scripts for the force constants", "known_error": "In our tests near 300 K, some in PBEsol, crystals that were too anharmonic for this method or had imaginary modes came out at 0.3 to 4 times the measured value."}, "notes": ["Se and S are ordered here on sites with like surroundings, over which a real sample may mix them at random. The conductivity is the ordered model's. Scattering by disorder is left out, so the disordered alloy's may be several times lower, above all where it mixes unlike masses.", "This cell is nearly made up of copies of a smaller one, whose branches it folds together, so tunnelling's share isn't settled. In our test, on structures that a learned potential relaxed and with its forces, practically pure MgO, Si and AlN in cells of 16 to 64 atoms got 11 to 25% less conductivity than in their own cells, and up to 22% of it counted as tunnelling, against under 1%.", "An element's sites are numbered in the order in which the structure lists them.", "Wavevectors q are in the reciprocal axes of the conventional cell.", "The remaining notes are on the crystal's structure and ground state.", "The gap in r²SCAN+rVV10 is typically 20 to 30% too narrow, by our tests."], "caution": "Some of these results are doubtful; see the notes after them.", "structure": {"cell": {"a": 7.143, "b": 12.379, "c": 7.138, "beta": 109.4}, "sites": [["Mg", "4a", 0, 0.0774, 0], ["Mg", "4a", 0.0032, 0.2436, 0.5133], ["Mg", "4a", 0.0176, 0.4162, 0.0138], ["Se", "4a", 0.3811, 0.0839, 0.1337], ["Se", "4a", 0.3824, 0.2525, 0.6336], ["S", "4a", 0.3818, 0.4186, 0.1342]], "relaxed_in": "r²SCAN+rVV10", "starting_structure": "a calculated one from the Alexandria database"}, "values": {"conductivity_W_per_m_K": null}, "ground_state": {"method": "r²SCAN+rVV10", "program": "dft", "energy_above_hull_meV_per_atom": 39, "magnetic_order": "none"}, "notes_on_the_results": {"notes": ["The conductivity isn't settled, since in displacements as large as thermal motion's at 600 K the cubic forces are 30.4% of the harmonic ones, and we trust force constants of the lattice at rest only up to 30%. Its phonons' widths are on average 2.0% of their frequencies. The fitted force constants give no imaginary phonon.", "The solution itself came to 5.53 W/(m K), as a mean over directions. That and the figures below may be far off, and count as no values. In our tests, crystals that were too anharmonic mostly came out at 0.4 to 0.9 times their measured conductivities, but CuI at 4 times. The force constants were fitted to the forces in 142 randomly displaced supercells, with Born charges found by perturbation theory with r²SCAN.", "By direction, the solution came to 5.91 W/(m K) along a, 5.04 along b and 5.82 along c, and its principal values are 5.04, 5.53 and 6.03. The lowest lies along b.", "The heat capacity is 1.63 MJ/(m³ K). In displacements as large as classical thermal motion's, the cubic forces are 30% of the harmonic ones. The strongest bonds set that figure, which says little of a loosely held atom. Over all the modes, most of which carry little heat, the phonons' widths are on average 2.0% of their frequencies. Four-phonon collisions make 19% of the scattering of those that carry the heat.", "Half of the heat is carried by phonons below 46 cm⁻¹, and nine tenths below 105, in a spectrum that reaches 386 and whose widest gap runs from 224 to 269. Half is carried by free paths of over 57 nm, in modes that hold 1.1% of the heat capacity. Half is carried by phonons that are faster than 2.7 km/s, and half by those that live longer than 20 ps. These medians follow whichever modes still carry the heat, so more scattering can raise them.", "By frequency, 40% of the heat is carried below 40 cm⁻¹, and from there, in steps of 20 cm⁻¹, the shares are 28, 15, 6, 5 and 3%, with 4% above 140. By branch, counted from the lowest at each wavevector, the first 6 carry 25, 29, 21, 4, 3 and 2%, and the other 30 together 15%.", "These are the 8 modes with the largest shares of the heat on this mesh of 810 wavevectors, each with its number of equivalent wavevectors, its frequency, speed and lifetime, and their joint share: branch 3 at q = (1/9, 0, 0), ×2, 31 cm⁻¹, 5.6 km/s, 60 ps, 2.2%; branch 3 at q = (0, 1/5, 0), ×2, 28 cm⁻¹, 5.2 km/s, 61 ps, 2.0%; branch 3 at q = (1/9, 1/5, 0), ×4, 39 cm⁻¹, 5.1 km/s, 34 ps, 1.8%; branch 3 at q = (0, 0, 1/9), ×2, 31 cm⁻¹, 5.6 km/s, 49 ps, 1.8%; branch 3 at q = (1/9, 1/5, −1/9), ×4, 46 cm⁻¹, 5.4 km/s, 29 ps, 1.7%; branch 3 at q = (0, 1/5, 1/9), ×4, 39 cm⁻¹, 5.0 km/s, 32 ps, 1.6%; branch 2 at q = (1/9, 1/5, 0), ×4, 23 cm⁻¹, 3.3 km/s, 66 ps, 1.4%; branch 3 at q = (1/9, 0, −1/9), ×2, 30 cm⁻¹, 4.7 km/s, 46 ps, 1.2%. The modes nearest Γ also stand for the longer waves that the mesh misses, so their shares, and those of the lowest frequencies, depend on the mesh. The four-phonon rates are sampled at random, so the lifetime and share of a mode that is scattered mostly that way can be far off.", "It would be 25% higher without four-phonon scattering, 2% higher with one isotope of each element, and 1% lower by relaxation times, which treat every collision as resisting the flow. Tunnelling between modes gives 4% of it, or 0.22 W/(m K), which is left out of the shares of the heat above. Our own correction for the longest sound waves, which phono3py's mesh samples poorly, gives 10% of the conductivity. In grains of 100 nm, whose walls scatter every phonon, it is 3.50 W/(m K), or 63% as much. Of the heat in those grains, tunnelling aside, half is carried below 57 cm⁻¹ and nine tenths below 121, and the lowest three branches carry 63%. With the bulk crystal's tunnelling, the conductivity within such a grain is 3.63 W/(m K) along a, 3.19 along b and 3.71 along c. Tunnelling isn't calculated again for the mean values without four-phonon scattering, with one isotope of each element and in grains, but is held at 0.22 W/(m K).", "By the fitted force constants, the lowest optical mode at Γ is 62 cm⁻¹, moving the atoms mostly along a, with 68% of its kinetic energy on Se (37% on Se1 and 31% on Se2) and 25% on Mg (10% on Mg1); and the lowest mode of the waves that double the cell, at q = (0, 0, 1/2), is 47 cm⁻¹, moving the atoms mostly along a, with 63% of its kinetic energy on Se (32% on Se1 and 31% on Se2), 27% on Mg and 10% on S.", "A separate calculation of its harmonic spectrum, by frozen waves, found no imaginary mode at its own wavevectors."]}, "run_times": {"this_property": ["Drawing of randomly displaced supercells: 1 s on 4 vCPUs (Intel Xeon).", "r²SCAN+rVV10 single point, 146 runs: from 9 s (36 atoms, 2×2×2 k-mesh) to 30 s (60 atoms, 9 k-points) on 16 vCPUs, summing to 40 min.", "r²SCAN DFPT permittivity and Born charges with their ground state (12 atoms, 36 k-points, further k-points of its own for the field's response): 87 s on 4 vCPUs (Intel Xeon Platinum 8259CL).", "phono3py and FourPhonon, phonon Boltzmann transport with three-phonon scattering and randomly sampled four-phonon processes, after a fit of force constants to given forces (12 atoms, 810 three-phonon q-points): 7.5 min on 16 vCPUs (Intel Xeon).", "Together these used 13 vCPU-hours."]}}